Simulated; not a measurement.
{"formula": "Nb2AuC", "space_group": "P6_3/mmc", "property": "relaxed structure and formation energy", "method": {"name": "r²SCAN", "program": "our DFT code", "known_error": "On alloys and other crystals with few anions or none in our tests, it missed measured formation enthalpies by 0.05 eV per atom and volumes by 1.5% on average. Its competing phases and elements may have used any of our builds. Put on one zero, their energies agreed within 0.13 meV per atom in nine of ten, but about one magnetic run in fifty ended in another state."}, "notes": ["A learned potential took the relaxation's first steps, and DFT finished it. No distortion of lower symmetry was looked for, except any that an order of spins or orbitals brings, so the crystal may be unstable against one.", "The values with spin–orbit coupling rest on a further run, with no atom moved. All the others leave it out. In our tests on six compounds, our DFT code and VASP differed by 0.01 eV per atom on average in the coupling's effect on the formation energy.", "The hull is built from a list of measured and predicted phases of these elements, in the same method. Most of those were relaxed by a learned potential and then loosely by DFT, which in a few left the potential's cell as it was.", "In our tests the cohesive energies of 22 transition metals missed by 0.4 eV per atom on average, and a compound carries its elements' errors in proportion.", "The states at the Fermi level are averaged over about 0.1 eV.", "The formation energy is relative to bcc Nb, fcc Au and graphite.", "Our list of phases has no other structure of this formula, so none was compared."], "structure": {"cell": {"a": 3.164, "c": 13.818}, "sites": [["Nb", "4f", "1/3", "2/3", 0.5858], ["Au", "2c", "1/3", "2/3", 0.25], ["C", "2a", 0, 0, 0]], "relaxed_in": "r²SCAN", "before_relaxation": {"source": "a calculated one, made by putting other elements into a structure from the Materials Project or the Crystallography Open Database and relaxing it with the learned potential PET-OMat", "space_group": "P6_3/mmc", "cell": {"a": 3.191, "c": 13.874}, "sites": [["Nb", "4f", "1/3", "2/3", 0.5856], ["Au", "2c", "1/3", "2/3", 0.25], ["C", "2a", 0, 0, 0]]}}, "values": {"formation_energy_eV_per_atom": -0.472, "energy_above_hull_meV_per_atom": 0, "cohesive_energy_eV_per_atom": 6.45, "band_gap_eV": 0.0, "states_at_fermi_level_per_eV_per_atom": 0.51, "unenhanced_sommerfeld_coefficient_mJ_per_K2_per_mol_of_atoms": 1.2, "density_g_per_cm3": 10.94, "volume_Å3_per_atom": 14.97, "magnetic_order": "none", "formation_energy_with_spin_orbit_eV_per_atom": -0.485, "band_gap_with_spin_orbit_eV": 0.0, "states_at_fermi_level_with_spin_orbit_per_eV_per_atom": 0.53, "dimensions_of_bonding": 3, "is_polar": false, "nearest_neighbours_Å": {"Nb–C": 2.18, "Nb–Au": 2.91}, "neighbours": {"Nb": "3 C at 2.18 Å, 3 Au at 2.91 Å and 9 Nb (3 at 2.99 and 6 at 3.16 Å)", "Au": "6 Nb at 2.91 Å and 6 Au at 3.16 Å [anticuboctahedron]", "C": "6 Nb at 2.18 Å [CNb₆ octahedron, angles 87 to 93°]"}, "lowest_mixture_of_other_formulas": [{"formula": "NbAu2", "space_group": "P6/mmm", "share_of_atoms": 0.375, "formation_energy_eV_per_atom": -0.168, "structure_is_from": "the Materials Project"}, {"formula": "Nb6C5", "space_group": "C2/m", "share_of_atoms": 0.344, "formation_energy_eV_per_atom": -0.699, "structure_is_from": "the Materials Project"}, {"formula": "Nb2C", "space_group": "Pnma", "share_of_atoms": 0.281, "formation_energy_eV_per_atom": -0.591, "structure_is_from": "the Materials Project"}], "energy_above_that_mixture_meV_per_atom": -2}, "notes_on_the_results": {"notes": ["Through its 3 C, Nb shares edges with 3 Nb, and corners with 9 Nb (Nb–C–Nb 93 to 180°). That count leaves out Au.", "The relaxed crystal is itself among the listed phases, one from our own calculations.", "No lower state came from starting with parallel spins."]}, "run_times": {"relaxation_and_ground_state": ["Our DFT code, r²SCAN single point, 5 runs (8 atoms): from 5 s (363 k-points, spin-polarised, light settings) to 17 s (1,024 k-points) on 4 vCPUs, summing to 47 s.", "Our DFT code, r²SCAN relaxation (8 atoms, 432 k-points, 5 steps): 8 s on 4 vCPUs (AMD EPYC).", "Our DFT code, r²SCAN relaxation (8 atoms, 1,024 k-points, 4 steps): 10 s on 16 vCPUs (Intel Xeon).", "Our DFT code, r²SCAN single point with band energies (8 atoms, 441 k-points, bands at 164 k-points): 22 s on 4 vCPUs (Intel Xeon).", "Our DFT code, r²SCAN single point with density of states (8 atoms, 243 k-points, 1,944-point k-mesh for the density of states): 9 s on 4 vCPUs (AMD EPYC).", "Our DFT code, r²SCAN+SOC single point with density of states (8 atoms, 243 k-points, 1,944-point k-mesh for the density of states): 11 s on 16 vCPUs (AMD EPYC).", "Together these used 11 vCPU-minutes."]}}